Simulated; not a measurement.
{"what": "The least recoil energy that knocks Si off a surface, as in sputtering and in the ion step of plasma atomic layer etching", "surface": "Si(100)-(2×1), with one H on each dimer atom", "kick": "It's given to the Si atom, along the outward normal.", "series": "Other records change the material, its ending, the modifier, its coverage, the kicked atoms or the angle.", "method": "Born–Oppenheimer molecular dynamics in plane-wave PAW DFT, with r²SCAN in VASP, a cutoff of 400 eV and no dipole correction. It has a shifted 2×2 mesh, Gaussian smearing of 0.08 eV, whose free energy it follows, and the PAW files H and Si.", "search": "The kicked atoms are given one common velocity, and the rest start still, at 0 K. Velocity Verlet moves them on VASP's forces, with no thermostat and a time step that keeps each move under about 0.1 Å. As bonds stretch, the electrons are solved again from spin-polarised starts, and a lower state is taken. A trial near the threshold then goes back to about where that state became the lower. The energy that it still gains is added to the outward motion of the kicked atoms and their ligands. A trial ends once the leading atom has turned back, or has come clear, with whatever it carries, by 2.5 Å more than the covalent radii's sum and at least 4 Å, or by 0.8 Å less once it's over the whole slab and pulled by under 0.2 eV/Å. One that does neither in 1.6 ps or 700 steps, or that nears the slab's next image, counts as not leaving. One that is clear counts as leaving if it has energy to spare. That is its kinetic energy along the normal, less the binding that remains and the numerical drift of the total energy, of which a hot molecule, or one with atoms that weren't kicked, is charged only its rise's share. The binding comes from the slab and the fragment calculated apart, each neutral and as it stands. Kicks are tried until one that takes it off and one that doesn't lie within 6%. That assumes that a stronger kick never does less, which can fail where the atom runs into others or can take them with it. Where that seemed likely, a weaker kick was tried too.", "limits": "This is one site and one direction, and counts only the first flight. What leaves is taken to be neutral, and the electrons stay in their lowest state that was found. Their total spin is free to change, which a real flight may be too quick for, and would then cost more. There are no vibrations, which would spread the threshold, and no spin–orbit coupling, which would lower it for a heavy open-shell atom. It isn't the ion energy at which sputtering begins, since an ion passes on only part of its energy, and that has to be turned outwards.", "check_against_measurements": "Three thresholds in r²SCAN were checked against electron-beam damage. A threshold's largest part is the energy to free an atom, which was checked by 24 elements' cohesive energies, without zero-point or spin–orbit terms. In r²SCAN those are a mean of 0.36 eV (6%) off, and the differences between elements 0.51 eV (25%), of which 94% have the right sign. The three thresholds meet the marks that were set beforehand, but those differences miss theirs, of 20%, so a comparison between elemental solids is rough. Si's own cohesive energy is 4.67 eV, 0.2% over its sublimation enthalpy at 298 K (CODATA, 1989). Its bonds to other elements weren't checked.", "slab": "H₂₄Si₅₆, over 118 Å². The slab was cut from the bulk crystal, with 7 atomic layers and an H-capped back. The lowest 2 layers and their H are held. This is the flat monohydride, whereas a wafer that was last cleaned in HF is rougher and richer in H. Its lattice is r²SCAN+rVV10's, from our DFT code. Its free atoms were relaxed in r²SCAN in VASP, to a largest force of 0.03 eV/Å.", "threshold_in_r²SCAN": {"eV": 12.0, "between_eV": [11.72, 12.36], "found": "as the middle of those two kicks, to within 2.7%", "the_Si_leaves_just_above_it_as": "Si", "ratio_to_the_frozen_removal_energy": 1.32, "note": "After a kick of 11.72 eV, Si turns back, with any bonds to the slab stretched far or broken. It then still has 0.7 eV of sideways motion, and wasn't followed further, so it might bounce off, and a kick under this threshold remove it in the end."}, "the_kicked_atoms": {"about": "In r²SCAN, before the kick. Bonds are judged by distance, up to 1.25 times the covalent radii's sum, but none is counted between a compound's cations, and only one for an H on a non-metal.", "kicked_mass_Da": 28.1, "depth_of_the_Si_under_the_highest_atom_Å": 2.61, "bonds_to_the_rest_Å": {"Si–Si": [2.35, 2.36, 2.36, 2.38]}, "in_the_way": "Going straight, a kicked Si would pass 2.02 Å from Si 49. They're 2.36 Å apart at rest, and their covalent radii sum to 2.22.", "the_slab's_gap_on_these_k_points_eV": 1.72}, "frozen_removal_energy": {"about": "The energy to take the kicked atoms far away with every atom frozen, theirs and the slab's, as single points on the r²SCAN structure. The slab and the free atoms are each neutral, and each the lowest that a few starting spins led to. The other methods start from r²SCAN's electronic states, and only rVV10 has long-range dispersion. Nothing relaxes, so it's more than a desorption energy.", "eV": {"r²SCAN": 9.1, "r²SCAN+rVV10": 9.26, "PBEsol": 9.27, "RPBE": 8.37, "HSE06": 9.27}, "the_methods": "agree that it costs energy", "spread_eV": 0.9, "spread_%_of_r²SCAN's": 9.9, "moments_in_r²SCAN_μB": {"free Si": 2, "the slab that is left": 0.0}}, "trials_in_r²SCAN": [{"kick_eV": 11.72, "outcome": "the Si turned back, while still moving fast sideways", "after_fs": 142, "steps_calculated": 79, "highest_rise_Å": 4.77, "gained_by_changes_of_spin_state_eV": 0.03, "drift_of_the_total_energy_%_of_the_kick": -0.3}, {"kick_eV": 12.36, "outcome": "Si leaves", "after_fs": 176, "steps_calculated": 96, "highest_rise_Å": 5.8, "kinetic_energy_along_the_normal_eV": 0.07, "binding_that_remains_eV": 0.12, "spare_eV": 0.0, "gained_by_changes_of_spin_state_eV": 0.07, "drift_of_the_total_energy_%_of_the_kick": -0.4}, {"kick_eV": 13.04, "outcome": "Si leaves", "after_fs": 123, "steps_calculated": 74, "highest_rise_Å": 5.94, "kinetic_energy_along_the_normal_eV": 1.02, "binding_that_remains_eV": 0.15, "spare_eV": 1.0, "drift_of_the_total_energy_%_of_the_kick": -1.0}], "the_slowest_flight_that_left": {"about": "In r²SCAN, after the kick of 12.36 eV. The rise, the kinetic energy and the pull are along the normal, for the centre of mass of the kicked atoms with any ligands that hung on them, less any that have broken away. Their moment is that within the PAW spheres, which hold only part of it.", "columns": ["fs", "rise_Å", "kinetic_energy_eV", "the_cell's_potential_energy_eV", "pull_back_eV_per_Å", "moment_μB"], "rows": [[5.97, 0.54, 10.77, 1.55, 5.2, 0.0], [12.64, 1.07, 7.94, 3.77, 4.56, 0.0], [18.95, 1.51, 6.39, 4.28, 2.65, 0.0], [27.7, 2.06, 5.27, 4.9, 1.66, 0.03], [36.4, 2.57, 4.55, 5.97, 1.42, 0.01], [46.03, 3.08, 3.72, 7.03, 1.77, 0.01], [55.06, 3.51, 2.92, 7.95, 1.91, 0.0], [67.73, 4.03, 1.95, 9.11, 1.85, 0.0], [83.13, 4.52, 1.14, 9.96, 1.36, 0.33], [105.13, 5.03, 0.51, 10.51, 1.12, 0.47], [140.33, 5.5, 0.13, 11.13, 0.46, 0.53]], "hardest_pull_eV_per_Å": 5.62, "at_a_rise_of_Å": 0.72, "as_Si_comes_clear": {"angle_from_the_normal_deg": 58, "kinetic_energy_of_its_sideways_motion_eV": 0.18, "kinetic_energy_of_the_slab_eV": 1.24, "largest_move_of_an_atom_of_the_slab_Å": 1.46}}, "least_energy_of_a_particle_that_could_give_the_kick": {"about": "By the kinematics of one elastic head-on collision, from the r²SCAN threshold. They hold only for one direct hit from behind the atom, as by an electron that has crossed a thin foil, and aren't thresholds for a plasma's ions.", "an_ion_eV": {"He": 27.6, "Ne": 12.4, "Ar": 12.4, "Kr": 16.0, "Xe": 20.7}, "an_electron_keV": 136.0}, "tests_of_the_method": {"The frozen removal energy in r²SCAN on a Γ-centred 3×3 mesh": {"eV": 9.12, "difference_eV": 0.01, "difference_%": 0.1}}, "structure": {"about": "In Å, with atoms counted from 0.", "cell": [[10.872, 0.0, 0.0], [0.0, 10.872, 0.0], [0.0, 0.0, 24.3]], "symbols": ["Si", "Si", "Si", "Si", "Si", "Si", "Si", "Si", "Si", "Si", "Si", "Si", "Si", "Si", "Si", "Si", "Si", "Si", "Si", "Si", "Si", "Si", "Si", "Si", "Si", "Si", "Si", "Si", "Si", "Si", "Si", "Si", "Si", "Si", "Si", "Si", "Si", "Si", "Si", "Si", "Si", "Si", "Si", "Si", "Si", "Si", "Si", "Si", "Si", "Si", "Si", "Si", "Si", "Si", "Si", "Si", "H", "H", "H", "H", "H", "H", "H", "H", "H", "H", "H", "H", "H", "H", "H", "H", "H", "H", "H", "H", "H", "H", "H", "H"], "positions": [[5.436, 5.436, 2.928], [8.154, 8.154, 2.928], [5.436, 0.0, 2.928], [8.154, 2.718, 2.928], [0.0, 5.436, 2.928], [2.718, 8.154, 2.928], [0.0, 0.0, 2.928], [2.718, 2.718, 2.928], [9.513, 6.795, 4.287], [1.359, 9.513, 4.287], [9.513, 1.359, 4.287], [1.359, 4.077, 4.287], [4.077, 6.795, 4.287], [6.795, 9.513, 4.287], [4.077, 1.359, 4.287], [6.795, 4.077, 4.287], [8.177, 5.412, 5.644], [0.023, 8.13, 5.644], [8.13, 0.023, 5.644], [10.848, 2.741, 5.644], [2.695, 5.459, 5.644], [5.412, 8.177, 5.644], [2.741, 10.848, 5.644], [5.459, 2.695, 5.644], [1.359, 6.795, 7.085], [4.077, 9.512, 7.085], [1.359, 1.359, 6.918], [4.077, 4.077, 6.918], [6.794, 6.795, 6.917], [9.513, 9.513, 6.917], [6.795, 1.359, 7.085], [9.512, 4.077, 7.085], [0.0, 5.436, 8.486], [2.718, 8.153, 8.486], [0.0, 0.0, 8.233], [2.718, 2.718, 8.233], [5.436, 5.436, 8.233], [8.154, 8.153, 8.233], [5.436, 0.0, 8.486], [8.154, 2.718, 8.487], [4.154, 6.718, 9.726], [6.872, 9.435, 9.726], [4.0, 1.436, 9.726], [6.717, 4.154, 9.726], [9.436, 6.872, 9.726], [1.282, 9.59, 9.727], [9.59, 1.281, 9.726], [1.436, 4.0, 9.726], [3.226, 4.928, 10.945], [5.944, 7.646, 10.946], [2.21, 0.508, 10.945], [4.928, 3.225, 10.945], [7.647, 5.943, 10.945], [10.364, 8.661, 10.945], [8.661, 10.364, 10.945], [0.507, 2.21, 10.945], [4.63, 4.63, 2.006], [6.242, 6.242, 2.006], [7.348, 7.348, 2.006], [8.959, 8.959, 2.006], [4.632, 10.068, 2.0], [6.239, 0.804, 2.0], [7.35, 1.914, 2.0], [8.957, 3.522, 2.0], [0.804, 6.239, 2.0], [10.068, 4.632, 2.0], [3.522, 8.957, 2.0], [1.914, 7.35, 2.0], [0.806, 0.806, 2.006], [10.066, 10.066, 2.006], [1.912, 1.912, 2.006], [3.524, 3.524, 2.006], [2.847, 5.306, 12.339], [5.566, 8.025, 12.34], [2.589, 0.13, 12.339], [5.306, 2.847, 12.339], [8.025, 5.564, 12.339], [10.742, 8.283, 12.339], [8.282, 10.743, 12.339], [0.129, 2.588, 12.339]], "held_atoms": [0, 1, 2, 3, 4, 5, 6, 7, 8, 9, 10, 11, 12, 13, 14, 15, 56, 57, 58, 59, 60, 61, 62, 63, 64, 65, 66, 67, 68, 69, 70, 71], "kicked_atoms": [40], "direction_of_the_kick": [0, 0, 1], "moves_of_over_0.2_Å_by_the_end_of_the_trial_at_12.36_eV": {"Si 26": [0.07, 0.12, 0.21], "Si 29": [-0.12, -0.07, 0.21], "Si 30": [-0.03, -0.03, 0.23], "Si 31": [0.03, 0.03, 0.23], "Si 32": [0.06, -0.03, 0.29], "Si 33": [0.22, -0.22, -0.3], "Si 35": [0.09, 0.11, 0.28], "Si 36": [-0.42, 0.42, 0.14], "Si 37": [-0.11, -0.09, 0.29], "Si 38": [0.02, -0.05, 0.29], "Si 39": [-0.19, 0.19, 0.19], "Si 40": [0.03, -0.04, 5.8], "Si 41": [0.03, 0.0, 0.38], "Si 42": [0.07, 0.01, 0.21], "Si 43": [-0.41, 0.41, 0.14], "Si 44": [-0.01, -0.07, 0.21], "Si 45": [0.21, -0.21, -0.12], "Si 47": [0.01, -0.03, 0.38], "Si 48": [-0.13, -0.43, 0.87], "Si 49": [0.44, 0.13, 0.84], "Si 51": [0.1, -0.13, 0.34], "Si 52": [0.13, -0.11, 0.34], "Si 54": [0.22, 0.0, 0.06], "Si 55": [-0.01, -0.22, 0.05], "H 72": [-0.37, -1.17, 0.78], "H 73": [0.94, 0.29, 0.84], "H 75": [0.5, -0.28, 0.1], "H 76": [0.27, -0.49, 0.12], "H 78": [0.37, 0.01, 0.09], "H 79": [0.0, -0.36, 0.08]}}, "run_times": ["r²SCAN relaxation in VASP (80 atoms): 131 s on 32 vCPUs (Intel Xeon).", "single point in VASP (r²SCAN), 6 runs (79 to 80 atoms): 100 to 480 s each on 32 vCPUs (AMD EPYC).", "single points of a free atom or molecule in VASP, in several spin states (r²SCAN) (1 atoms): 33 s on 16 vCPUs (AMD EPYC).", "a leg of a r²SCAN trajectory in VASP, 6 runs (80 atoms): 3,399 to 4,999 s each on 32 vCPUs (AMD EPYC, Intel Xeon).", "single points in VASP (r²SCAN, r²SCAN+rVV10, PBEsol, RPBE), 2 runs (79 to 80 atoms): 152 to 410 s each on 32 vCPUs (AMD EPYC, Intel Xeon).", "single points of a free atom or molecule in VASP, in several spin states (r²SCAN, r²SCAN+rVV10, PBEsol, RPBE) (1 atoms): 51 s on 16 vCPUs (AMD EPYC).", "r²SCAN single point in VASP, with Bader's charges by critic2 (80 atoms): 73 s on 32 vCPUs (AMD EPYC).", "single points in VASP (r²SCAN, HSE06), 2 runs (79 to 80 atoms): 573 to 1,305 s each on 32 vCPUs (AMD EPYC).", "single points of a free atom or molecule in VASP, in several spin states (r²SCAN, HSE06) (1 atoms): 46 s on 16 vCPUs (AMD EPYC)."]}